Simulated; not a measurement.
{"title": "A matched pair for the selective deposition of Ru: Ru(EtCp)₂, with AcOH as the inhibitor, on oxidised W and on SiOCH", "precursor": "Ru(EtCp)₂ [bis(ethylcyclopentadienyl)ruthenium]", "inhibitor": "AcOH [acetic acid]", "co-reactant": "H₂ [hydrogen]", "series": ["Selective deposition: Ru(EtCp)₂ [bis(ethylcyclopentadienyl)ruthenium], after AcOH [acetic acid], on two surfaces. The first is each member in turn, and the second is methylated amorphous SiO₂ (a model of SiOCH), with 2.8 Si–CH₃ and 1.4 OH per nm²", "Selective deposition: Ru(EtCp)₂ [bis(ethylcyclopentadienyl)ruthenium], after each inhibitor, on two surfaces. The first is amorphous WO₃ with 4.1 OH per nm² (a model of tungsten's native oxide), and the second is methylated amorphous SiO₂ (a model of SiOCH), with 2.8 Si–CH₃ and 1.4 OH per nm²"], "method": "Plane-wave PAW DFT, on periodic slabs. Learned potentials quenched any glass and proposed the poses and paths, and r²SCAN+rVV10 refined the lowest, so it gives the structures, bond lengths and charges. The other functionals' energies are single points on those structures, with hybrids only where the slab has a gap. A lower pose or path may exist, and only a few sorts of first reaction were searched. On a layer those were up to three sorts at what is left of the surface, and one attack on the inhibitor.", "known_errors": "Such calculations failed our test of whether they predict a measured selectivity. A kinetic rule, which we fixed beforehand, turned their energies into a call of growth on one surface, on the other, or with no selectivity. It was right for 22 of 50 published cases (44%), where always saying “no selectivity” is right for 25. Of the 25 selective cases it got 6 and had 3 backwards, and it called 9 of the other 25 selective. Where all the functionals agreed it was right for 19 of 38. On 24 further cases it got 11, as does that same guess. This tests the slabs, the energies and that rule together, and says nothing of any one energy's accuracy. The simpler comparisons of rates that are given here weren't tested themselves, and neither they nor the methods' agreement should be read as a forecast of whether or where a film grows. Each surface is one small, ideal patch, which is taken to stay as it is. A rate is that of the most reactive site that was found, however scarce, so a face with few such sites can seem as reactive as one with many. Steps, grain boundaries, dirt, later reactions, the precursor's decomposition in the gas and the growth of nuclei are left out, so a ratio of first steps' rates isn't a film's selectivity. This method's transition states missed our check against measurements: r²SCAN+rVV10 put 18 of 19, mostly of small molecules on silicon and metals, lower against the gas than experiments do, and was off by 0.38 eV on average (76% of their mean size, or 3.7 decades in a rate at 250 °C), and rev-vdW-DF2 by 0.30 eV (59%). A second check judged r²SCAN+rVV10's mean errors by pass marks that we fixed beforehand. Its measurements are mostly of small molecules, and its desorptions mostly of weakly bound ones, near 200 K. The 55 free-energy barriers to desorption from metals were 22% off, mostly too high, which passes, but is no better than guessing one value for all (rev-vdW-DF2 was 30% off, mostly too low, and misses). Without Au and Ag r²SCAN+rVV10's error is 32%, which would miss. The 31 on bare oxides and graphite were 18% off, which passes (rev-vdW-DF2 was 29% off, and misses). The 20 prefactors of desorption were 1.5 decades off, mostly too high, which only just passes, but is no better than guessing one value for all. The 16 free-energy barriers to a first reaction on metals were 26% off, mostly too low, which misses (rev-vdW-DF2 was 26% off, mostly too low, and misses). The 14 free-energy barriers to a layer's decomposition on metals were 51% off, mostly too high, which misses, and is no better than guessing one value for all (rev-vdW-DF2 was 50% off, and misses). The worst was four times too high, in a perfect layer that left its fragments no free site, and 3 more layers gave no value. The 10 chances that a precursor reacts at a collision were 4.2 decades off, too high in 8, which misses, and is no better than guessing one value for all (rev-vdW-DF2 was 4.0 decades off, too high in 8, and misses). About half of those references are our estimates from the dose that saturates a face, whereas the calculation is for its best site. The 12 chances that H₂ or CH₄ reacts at a collision with a metal were 1.6 decades off, too high in 12, which passes (rev-vdW-DF2 was 1.0 decades off, too high in 10, and passes). The 43 full layers' densities were 27% off, which misses. On metals the outcome was right for 42 of 43 molecules that react on heating, and 18 of 27 that leave whole, which misses. Another 5 of its slowest cases hadn't ended. No rate was checked for a precursor of Mo, Ru or Hf, on a native oxide, or for any precursor on a layer. The SiOCH slab may not be in its lowest form. ", "definitions": "Energies are electronic ones, in eV, with no zero-point term. A binding energy, a top and a reaction energy count from the surface and the molecule apart, and are negative where they lie lower. A reaction's top is its highest saddle, or what stands in for one, and its products may lie higher still. Its barrier is that top above the whole molecule's bound state, as it's given. No barrier was searched between that state and the gas or a path's start, so the desorption barrier is taken as the binding's size. A reaction's values are those of the site where its path was followed, and its product may lie lower at another. A table of the fastest reaction's rates takes each method's own fastest at each temperature. But on a layer each reaction's way in from the gas was followed too, and gives the top where it's the harder step. A layer's loss counts from the intact layer, with any co-reactant apart. It's that of one of the better-held molecules, so a weaker one may go sooner, and the last ones later. A method that has no value for it is given r²SCAN+rVV10's in the fates. Those and the uptakes are a freshly dosed layer's, before any co-reactant. A star marks what is bound to the surface, and ·H a molecule or ligand that has taken up a hydrogen.", "rates": {"about": "Rates are by transition-state theory, from each named method's energies on r²SCAN+rVV10's structures, with a value for each temperature. The spread is the range of the methods' logarithms. rev-vdW-DF2 and optB88-vdW are close kin, so their agreement shows little. Gases are ideal, with their translation, rigid rotation, symmetry number and spin. Calculated vibrations are r²SCAN+rVV10's harmonic ones, of the whole molecule and of the surface's light atoms that it engages. A small imaginary one counts as real, and any under 50 cm⁻¹ is raised to that. Estimated vibrations come from a rule of ours, which turns a gas's rigid motions into soft vibrations and is fitted to calculated ones, so their prefactors are only typical ones. On 919 calculated states, most of them outside that fit, it misses the free energy's thermal part by 12% on average (about 13-fold in a rate at 280 °C), and by far more with bulky ligands, so it's shifted to match a like calculated state where there is one. For a bulky precursor that is bonded or reacting on an insulator's layer, that shift instead comes from fits of ours to how tightly its structure is held, made on about 4,000 calculated states. With each face left out in turn, they miss those states' thermal part by 5% on average (about threefold in a rate at 250 °C). They're less sure in the most crowded states, and at a top that is no saddle. Every site is taken to cover 0.2 nm², to match the calculated one, to ignore its neighbours and to trap each molecule that strikes it while it's empty. Desorption follows from that by detailed balance. “At once” marks a constant over kT/h, about 10¹³ s⁻¹, where this theory fails and no spread is given. A reaction's rate is how fast an unreacted site is converted for good, if that were its only reaction. A product can fall back until its by-product leaves, or until a further step uses it up, which is assumed to take a second. Only the time that a site spends unreacted is counted, so a rate can exceed that step's. A layer's group that leaves as a molecule counts as lost only once it's in the gas. The rate includes the wait for a molecule, so it can't exceed the collisions, and methods that all reach that limit may still differ on the barrier. Tunnelling, other conformers and a weakly bound molecule's free gliding are left out, so the spread isn't the whole error. These are single steps on an ideal face, and not rates of growth.", "celsius": [150, 250, 350], "pressures_Pa": {"precursor": 10, "inhibitor": 100, "co-reactant": 100}}, "surfaces": {"oxidised W": {"is": "amorphous WO₃ with 4.1 OH per nm² (a model of tungsten's native oxide)", "note": "This is one patch of 1.5 nm² of one glass, whose sites differ from each other and from other patches'. All of its W is W(VI), where a real native oxide has lower oxides and the metal beneath it, which can take or give electrons.", "slab's_band_edges_from_the_vacuum_eV": {"r²SCAN+rVV10": {"highest_filled": -8.19, "lowest_empty": -5.36}, "HSE06-D3(BJ)": {"highest_filled": -8.97, "lowest_empty": -5.14}}}, "SiOCH": {"is": "methylated amorphous SiO₂ (a model of SiOCH), with 2.8 Si–CH₃ and 1.4 OH per nm²", "note": "This is one patch of 1.5 nm² of one glass, whose sites differ from each other and from other patches'. It has strained small rings, and hollows about 5 Å deep. Its methyls are all on top, where a real low-k film also has them inside, and often pores.", "slab's_band_edges_from_the_vacuum_eV": {"r²SCAN+rVV10": {"highest_filled": -7.73, "lowest_empty": -1.43}, "HSE06-D3(BJ)": {"highest_filled": -8.57, "lowest_empty": -1.24}}}}, "precursor_on_the_clean_surfaces": {"SiOCH": {"cell": "1.45 nm², 109 atoms before the gas, 1×1 k-points and 540 eV", "whole_molecule": {"shortest_distances_Å": {"its C to the face's H": 2.1}, "bader_charge_of_the_bound_molecule_e": 0.03, "binding_energy_eV": {"r²SCAN+rVV10": -0.84, "rev-vdW-DF2": -0.77, "optB88-vdW": -1.1, "HSE06-D3(BJ)": -0.97, "ωB97M-V": -0.9, "spread": "0.33 eV (39%)"}, "vibrations": "calculated", "desorption": {"log10_prefactor_per_second_at_250_C": 17.3, "log10_rate_constant_per_second": {"r²SCAN+rVV10": [8.6, 10.3, 11.4], "rev-vdW-DF2": [9.3, 10.9, 11.9], "optB88-vdW": [5.5, 7.8, 9.3], "HSE06-D3(BJ)": [7.0, 9.0, 10.3], "ωB97M-V": [7.8, 9.6, 10.8], "spread": [3.8, 3.1, 2.6]}}}, "fastest_reaction_by_r²SCAN+rVV10_at_250_C": {"equation": "O–H* + Ru(EtCp)₂ → O–Ru(EtCp)* + EtCpH", "doubts": ["Some of these results are doubtful; see the notes after them."], "sort": "exchange of its EtCp with the face's O–H", "lengths_at_its_top_Å": {"O–H, parting": 1.24, "H–C, forming": 1.35, "Ru–O, forming": 2.17}, "barrier_eV": {"r²SCAN+rVV10": 2.02, "rev-vdW-DF2": 1.98, "optB88-vdW": 1.91, "HSE06-D3(BJ)": 2.21, "ωB97M-V": 2.35, "spread": "0.44 eV (22%)"}, "top_eV": {"r²SCAN+rVV10": 1.18, "rev-vdW-DF2": 1.2, "optB88-vdW": 0.81, "HSE06-D3(BJ)": 1.24, "ωB97M-V": 1.44, "spread": "0.63 eV (53%)"}, "reaction_energy_with_the_by_product_in_the_gas_eV": {"r²SCAN+rVV10": 1.98, "rev-vdW-DF2": 1.89, "optB88-vdW": 1.57, "HSE06-D3(BJ)": 1.96, "ωB97M-V": 2.02, "spread": "0.45 eV (23%)"}, "desorption_barrier_of_the_by_product_eV": {"r²SCAN+rVV10": 1.73, "rev-vdW-DF2": 1.62, "optB88-vdW": 1.71, "HSE06-D3(BJ)": 1.57, "ωB97M-V": 1.57, "spread": "0.16 eV (9%)"}, "vibrations": "calculated", "log10_prefactor_per_second_at_250_C": 12.2, "notes_on_the_results": {"doubts": ["A stretch of its way has no located saddle, and a higher one may lie there."]}}, "log10_rate_of_the_fastest_reaction_per_site_per_second": {"r²SCAN+rVV10": [-18.6, -14.5, -11.5], "rev-vdW-DF2": [-17.8, -13.6, -10.9], "optB88-vdW": [-13.9, -10.6, -8.3], "HSE06-D3(BJ)": [-18.7, -14.3, -11.4], "ωB97M-V": [-19.5, -15.1, -12.5], "spread": [5.6, 4.5, 4.2]}}}, "inhibitor_on_the_clean_surfaces": {"oxidised W": {"cell": "1.46 nm², 105 atoms before the gas, 1×1 k-points and 540 eV", "doubts": ["Some of these results are doubtful; see the notes after them."], "whole_molecule": {"shortest_distances_Å": {"its O to the face's H": 1.64, "its H to the face's O": 1.75}, "bader_charge_of_the_bound_molecule_e": 0.05, "binding_energy_eV": {"r²SCAN+rVV10": -1.14, "rev-vdW-DF2": -1.04, "optB88-vdW": -1.19, "HSE06-D3(BJ)": -0.98, "ωB97M-V": -1.08, "spread": "0.21 eV (18%)"}, "vibrations": "calculated", "desorption": {"log10_prefactor_per_second_at_250_C": 17.7, "log10_rate_constant_per_second": {"r²SCAN+rVV10": [5.2, 7.6, 9.2], "rev-vdW-DF2": [6.4, 8.6, 10.0], "optB88-vdW": [4.6, 7.1, 8.8], "HSE06-D3(BJ)": [7.1, 9.2, 10.5], "ωB97M-V": [6.0, 8.2, 9.7], "spread": [2.5, 2.1, 1.7]}}}, "fastest_reaction_by_r²SCAN+rVV10_at_250_C": {"equation": "OH* + AcOH → OAc* + H₂O", "doubts": ["Its top is the highest structure on the lowest way through all that DFT's search calculated, and may be no true saddle.", "Some of these results are doubtful; see the notes after them."], "sort": "condensation of its O–H with the face's O–H group", "lengths_at_its_top_Å": {"O–H, parting": 1.32, "H–O, forming": 1.11, "W–O, forming": 2.21}, "barrier_eV": {"r²SCAN+rVV10": 1.48, "rev-vdW-DF2": 1.47, "optB88-vdW": 1.5, "HSE06-D3(BJ)": 1.57, "ωB97M-V": 1.63, "spread": "0.16 eV (11%)"}, "reaction_energy_with_the_by_product_in_the_gas_eV": {"r²SCAN+rVV10": -0.18, "rev-vdW-DF2": -0.17, "optB88-vdW": -0.26, "HSE06-D3(BJ)": -0.13, "ωB97M-V": -0.18, "spread": "0.13 eV (72%)"}, "vibrations": "calculated", "log10_prefactor_per_second_at_250_C": 12.4, "notes_on_the_results": {"doubts": ["An approximate top stands in for its transition state, so its rate is rough."]}}, "log10_rate_of_the_fastest_reaction_per_site_per_second": {"r²SCAN+rVV10": [-2.3, -3.5, -2.9], "rev-vdW-DF2": [-4.0, -4.3, -3.6], "optB88-vdW": [-3.2, -3.2, -2.7], "HSE06-D3(BJ)": [-5.0, -5.8, -4.9], "ωB97M-V": [-3.1, -4.6, -4.6], "spread": [2.7, 2.6, 2.2]}, "other_reactions": [{"equation": "AcOH → OAc* + H*, by O–H scission", "doubts": ["Some of these results are doubtful; see the notes after them."], "notes_on_the_results": {"doubts": ["At 250 °C its product mostly falls back.", "Its saddle is DFT's version of a proposed path's top, and wasn't joined to the reactants and the product, so a higher one may lie on the way."]}}], "notes_on_the_results": {"doubts": ["D3's coefficients for W switch near these structures, by a step of about 0.13 eV for each such atom, so HSE06-D3(BJ)'s values are less sure."]}}, "SiOCH": {"cell": "1.45 nm², 109 atoms before the gas, 1×1 k-points and 540 eV", "doubts": ["Some of these results are doubtful; see the notes after them."], "whole_molecule": {"shortest_distances_Å": {"its O to the face's H": 1.76, "its H to the face's O": 1.98}, "bader_charge_of_the_bound_molecule_e": 0.01, "binding_energy_eV": {"r²SCAN+rVV10": -0.85, "rev-vdW-DF2": -0.79, "optB88-vdW": -0.95, "HSE06-D3(BJ)": -0.86, "ωB97M-V": -0.85, "spread": "0.16 eV (19%)"}, "vibrations": "calculated", "desorption": {"log10_prefactor_per_second_at_250_C": 17.1, "log10_rate_constant_per_second": {"r²SCAN+rVV10": [8.2, 9.9, 11.1], "rev-vdW-DF2": [8.9, 10.5, 11.5], "optB88-vdW": [7.0, 8.9, 10.2], "HSE06-D3(BJ)": [8.1, 9.9, 11.0], "ωB97M-V": [8.2, 9.9, 11.1], "spread": [1.9, 1.6, 1.3]}}}, "fastest_reaction_by_r²SCAN+rVV10_at_250_C": {"equation": "OH* + AcOH → OAc* + H₂O", "sort": "condensation of its O–H with the face's O–H group", "lengths_at_its_top_Å": {"O–H, parting": 1.18, "Si–O, parting": 1.8, "H–O, forming": 1.21, "Si–O, forming": 1.83}, "barrier_eV": {"r²SCAN+rVV10": 0.83, "rev-vdW-DF2": 0.84, "optB88-vdW": 0.92, "HSE06-D3(BJ)": 0.91, "ωB97M-V": 0.94, "spread": "0.11 eV (13%)"}, "reaction_energy_with_the_by_product_in_the_gas_eV": {"r²SCAN+rVV10": 0.08, "rev-vdW-DF2": 0.09, "optB88-vdW": 0.02, "HSE06-D3(BJ)": 0.06, "ωB97M-V": 0.04, "spread": "0.07 eV"}, "desorption_barrier_of_the_by_product_eV": {"r²SCAN+rVV10": 0.4, "rev-vdW-DF2": 0.36, "optB88-vdW": 0.4, "HSE06-D3(BJ)": 0.39, "ωB97M-V": 0.37, "spread": "0.04 eV (10%)"}, "vibrations": "calculated", "log10_prefactor_per_second_at_250_C": 11.6}, "log10_rate_of_the_fastest_reaction_per_site_per_second": {"r²SCAN+rVV10": [0.1, 0.1, 0.0], "rev-vdW-DF2": [-0.7, -0.6, -0.5], "optB88-vdW": [0.3, 0.2, 0.2], "HSE06-D3(BJ)": [-0.7, -0.6, -0.5], "ωB97M-V": [-1.2, -1.0, -0.9], "spread": [1.5, 1.2, 1.1]}, "other_reactions": [{"equation": "AcOH → OAc* + H*, by O–H scission, opening one of the face's Si–O bonds", "notes_on_the_results": {"doubts": ["At 250 °C its product mostly falls back."]}}], "notes_on_the_results": {"doubts": ["The search for poses also met a reacted state (AcOH → C₂H₄O₂(CH₃)*, with what it took from the face in brackets) at about -1.0 eV in r²SCAN+rVV10, below the bound molecule and every product on the surface that is given. No path to it is given, so the molecule may be held more firmly than these values and rates suggest."]}}}, "inhibitor_layers": {"oxidised W": {"form": "a layer of C₂H₃O₂ from AcOH, held by O–W bonds, in place of some of the face's OH (AcOH + OH* → C₂H₃O₂* + H₂O)", "doubts": ["Some of these results are doubtful; see the notes after them."], "molecules_in_the_cell": 5, "molecules_per_nm2": 3.4, "height_Å": 2.2, "bonds_to_the_face": {"O–W": {"for_each_molecule": 1.0, "mean_Å": 1.91}}, "hydrogen_bonds": {"the face's O–H to its O": {"for_each_molecule": 0.2, "mean_Å": 1.33}}, "share_of_the_face_hidden_from_above": 0.59, "widest_opening_from_above_Å": 6.4, "widest_opening_with_one_missing_Å": 6.0, "face's_protons_left_in_the_cell": {"O–H": 1}, "energy_of_adding_the_first_eV": {"r²SCAN+rVV10": -0.18, "rev-vdW-DF2": -0.17, "optB88-vdW": -0.26, "HSE06-D3(BJ)": -0.12, "ωB97M-V": -0.18, "spread": "0.14 eV (78%)"}, "loss_by_heat": {"equation": "C₂H₃O₂* + H* → AcOH", "doubts": ["Some of these results are doubtful; see the notes after them."], "top_eV": {"r²SCAN+rVV10": 0.8, "rev-vdW-DF2": 0.76, "optB88-vdW": 0.77, "HSE06-D3(BJ)": 0.86, "ωB97M-V": 0.83, "spread": "0.10 eV (12%)"}, "reaction_energy_with_the_by_product_in_the_gas_eV": {"r²SCAN+rVV10": 1.48, "rev-vdW-DF2": 1.29, "optB88-vdW": 1.44, "HSE06-D3(BJ)": 1.33, "ωB97M-V": 1.52, "spread": "0.23 eV (16%)"}, "vibrations": "calculated", "log10_rate_per_molecule_per_second": {"r²SCAN+rVV10": [0.6, 3.9, 6.0], "rev-vdW-DF2": [2.8, 5.4, 6.7], "optB88-vdW": [1.1, 4.3, 6.3], "HSE06-D3(BJ)": [2.3, 4.6, 5.9], "ωB97M-V": [0.1, 3.6, 5.7], "spread": [2.7, 1.8, 1.0]}, "notes_on_the_results": {"doubts": ["One of its bonds parts where no saddle was located, so its saddle is that of another stage.", "D3's coefficients for W switch near these structures, by a step of about 0.13 eV for each such atom, so HSE06-D3(BJ)'s values are less sure.", "The step C₂H₃O₂* + H* → AcOH uses up a cell's 1 remaining acidic H, so by itself it can take at most 1 of its 5 molecules, and only thins the layer.", "The layer is crowded, in that its weakest molecule gains 0.4 eV less than a lone one in r²SCAN+rVV10. Any one molecule's loss can relieve that, so a fast loss may only thin the layer."]}}, "loss_by_H₂": {"equation": "C₂H₃O₂* + H₂ → AcOH + H*", "doubts": ["An estimate of a top's vibrations is raised by 0.15 eV at 500 K, which is the median excess of the calculated ones in like losses.", "Some of these results are doubtful; see the notes after them."], "top_eV": {"r²SCAN+rVV10": 0.92, "rev-vdW-DF2": 0.98, "optB88-vdW": 1.03, "HSE06-D3(BJ)": 0.9, "ωB97M-V": 1.07, "spread": "0.17 eV (18%)"}, "reaction_energy_with_the_by_product_in_the_gas_eV": {"r²SCAN+rVV10": 0.92, "rev-vdW-DF2": 0.79, "optB88-vdW": 0.98, "HSE06-D3(BJ)": 0.57, "ωB97M-V": 0.71, "spread": "0.41 eV (45%)"}, "vibrations": "calculated and estimated", "log10_rate_per_molecule_per_second": {"r²SCAN+rVV10": [-8.0, -5.8, -4.3], "rev-vdW-DF2": [-8.7, -6.4, -4.8], "optB88-vdW": [-9.3, -6.9, -5.2], "HSE06-D3(BJ)": [-7.7, -5.6, -4.1], "ωB97M-V": [-9.7, -7.2, -5.5], "spread": [2.0, 1.6, 1.4]}, "notes_on_the_results": {"doubts": ["A constrained structure stands in for its transition state, so its rate is rough.", "D3's coefficients for W switch near these structures, by a step of about 0.13 eV for each such atom, so HSE06-D3(BJ)'s values are less sure.", "The layer is crowded, in that its weakest molecule gains 0.4 eV less than a lone one in r²SCAN+rVV10. Any one molecule's loss can relieve that, so a fast loss may only thin the layer."]}}, "notes_on_the_results": {"doubts": ["By r²SCAN+rVV10 this form wouldn't be taken up in 100 s at 100 Pa and then stay for a second, between 100 and 300 °C, so the layer may not form.", "The layer that we call full hides 59% of the face, not counting the face's own groups, and has an opening 6.4 Å wide. Molecules in another form might fill that.", "D3's coefficients for W switch near these structures, by a step of about 0.13 eV for each such atom, so HSE06-D3(BJ)'s values are less sure."]}}, "SiOCH": {"form": "a layer of C₂H₃O₂ from AcOH, held by O–Si bonds, in place of some of the face's OH (AcOH + OH* → C₂H₃O₂* + H₂O)", "doubts": ["Some of these results are doubtful; see the notes after them."], "molecules_in_the_cell": 1, "molecules_per_nm2": 0.7, "height_Å": 2.2, "bonds_to_the_face": {"O–Si": {"for_each_molecule": 1.0, "mean_Å": 1.66}}, "share_of_the_face_hidden_from_above": 0.12, "widest_opening_from_above_Å": 12.2, "face's_protons_left_in_the_cell": {"O–H": 1}, "energy_of_adding_the_first_eV": {"r²SCAN+rVV10": 0.01, "rev-vdW-DF2": 0.06, "optB88-vdW": -0.03, "HSE06-D3(BJ)": 0.01, "ωB97M-V": -0.04, "spread": "0.10 eV"}, "loss_by_H₂": {"equation": "C₂H₃O₂* + H₂ → AcOH + H*", "top_eV": {"r²SCAN+rVV10": 1.41, "rev-vdW-DF2": 1.36, "optB88-vdW": 1.42, "HSE06-D3(BJ)": 1.37, "ωB97M-V": 1.59, "spread": "0.23 eV (16%)"}, "reaction_energy_with_the_by_product_in_the_gas_eV": {"r²SCAN+rVV10": 1.08, "rev-vdW-DF2": 0.92, "optB88-vdW": 1.07, "HSE06-D3(BJ)": 0.93, "ωB97M-V": 1.06, "spread": "0.16 eV (15%)"}, "vibrations": "calculated", "log10_rate_per_molecule_per_second": {"r²SCAN+rVV10": [-14.5, -11.2, -8.9], "rev-vdW-DF2": [-13.9, -10.6, -8.4], "optB88-vdW": [-14.7, -11.3, -8.9], "HSE06-D3(BJ)": [-14.0, -10.7, -8.5], "ωB97M-V": [-16.7, -12.9, -10.3], "spread": [2.8, 2.3, 1.9]}}, "notes_on_the_results": {"doubts": ["The layer that we call full hides 12% of the face, not counting the face's own groups, and has an opening 12.2 Å wide. Molecules in another form might fill that."]}}}, "precursor_on_a_full_layer": {"oxidised W": "It isn't given here, since this layer isn't shown to stay at any of these temperatures, by any of the methods.", "SiOCH": {"cell": "1.45 nm², with 114 atoms in the slab and its layer, 1×1 k-points and a cutoff of 540 eV", "whole_molecule": {"shortest_distances_Å": {"its H to the face's O": 2.48}, "height_of_its_Ru_above_the_undisturbed_layer's_highest_heavy_atom_Å": 1.3, "bader_charge_of_the_bound_molecule_e": 0.02, "binding_energy_eV": {"r²SCAN+rVV10": -0.69, "rev-vdW-DF2": -0.62, "optB88-vdW": -0.95, "HSE06-D3(BJ)": -0.8, "ωB97M-V": -0.79, "spread": "0.33 eV (48%)"}, "vibrations": "estimated", "desorption": {"log10_prefactor_per_second_at_250_C": 18.2, "log10_rate_constant_per_second": {"r²SCAN+rVV10": [11.4, 12.7, "at once"], "rev-vdW-DF2": [12.2, "at once", "at once"], "optB88-vdW": [8.3, 10.2, 11.5], "HSE06-D3(BJ)": [10.0, 11.6, 12.7], "ωB97M-V": [10.2, 11.7, 12.8], "spread": [3.9, null, null]}}}, "fastest_reaction_by_r²SCAN+rVV10_at_250_C": {"equation": "O–H* + Ru(EtCp)₂ → O–Ru(EtCp)* + EtCpH", "sort": "exchange of its EtCp with the face's O–H", "lengths_at_its_top_Å": {"O–H, parting": 1.24, "H–C, forming": 1.36, "Ru–O, forming": 2.15}, "barrier_eV": {"r²SCAN+rVV10": 2.41, "rev-vdW-DF2": 2.36, "optB88-vdW": 2.24, "HSE06-D3(BJ)": 2.63, "ωB97M-V": 2.75, "spread": "0.51 eV (21%)"}, "top_eV": {"r²SCAN+rVV10": 1.72, "rev-vdW-DF2": 1.74, "optB88-vdW": 1.29, "HSE06-D3(BJ)": 1.83, "ωB97M-V": 1.96, "spread": "0.67 eV (39%)"}, "reaction_energy_with_the_by_product_in_the_gas_eV": {"r²SCAN+rVV10": 2.5, "rev-vdW-DF2": 2.48, "optB88-vdW": 2.11, "HSE06-D3(BJ)": 2.48, "ωB97M-V": 2.49, "spread": "0.39 eV (16%)"}, "desorption_barrier_of_the_by_product_eV": {"r²SCAN+rVV10": 1.55, "rev-vdW-DF2": 1.48, "optB88-vdW": 1.63, "HSE06-D3(BJ)": 1.36, "ωB97M-V": 1.36, "spread": "0.27 eV (17%)"}, "vibrations": "estimated", "log10_prefactor_per_second_at_250_C": 13.0}, "log10_rate_of_the_fastest_reaction_per_site_per_second": {"r²SCAN+rVV10": [-25.5, -19.9, -16.1], "rev-vdW-DF2": [-25.3, -19.7, -16.0], "optB88-vdW": [-20.8, -16.1, -13.0], "HSE06-D3(BJ)": [-25.3, -19.7, -16.2], "ωB97M-V": [-25.5, -20.2, -16.9], "spread": [4.7, 4.1, 3.9]}}}, "precursor_on_a_layer_with_one_molecule_missing": {"oxidised W": "It isn't given here, since this layer isn't shown to stay at any of these temperatures, by any of the methods.", "SiOCH": "The cell holds one molecule, so this is the clean surface."}, "comparison": {"about": "These are calculated steps on ideal slabs, and no forecast of whether or where a film grows, even where the methods agree. A rule that we built on such steps called 22 of 50 published cases of selective deposition rightly (44%), where always saying “no selectivity” gets 25. What follows comes from the same states as the rates above. The precursor's uptake is how often an empty site gains it for at least a second. Where the bound molecule stays that long, every collision is assumed to count, less any that a calculated saddle before that state turns back. Otherwise it's the collisions times the chance of its likeliest reaction that leaves its central atom there. It has a range where a product can fall back or carry that atom off, or where the whole molecule, if it ignored its neighbours, would fill most sites but leaves within a second, as the further step that uses that state up takes a second or no time. Where r²SCAN+rVV10 has a by-product leave within that second, its calculated exit is the further step, and gives no range. By our own criterion the inhibitor stays where a lone molecule takes the layer's form within 100 s at 100 Pa, and then can't return to the gas within a second. A form that loses an H to a metal, or an acidic one to a bare metallic nitride's N or a metal's adsorbed O (whose hop to the metal is assumed), stays instead unless it's over 0.2 eV uphill in free energy, with that H adsorbed or gone as H₂ at 0.1 Pa, and always where we lack the H's energy. The layer is then taken to be complete, unless heat removes one of its molecules, or takes one over the top of a scission on a metal (other than a β hydrogen's), within a second, which may only thin it, and the precursor then has no rate. Nor has it where a form that wouldn't last crosses such a top, or loses one of two fragments other than H, sooner than it returns to the gas. Otherwise, where no form stays the surface is taken to be clean, though a few molecules may still break there, and where only another form does, whose layer wasn't calculated, the precursor has no rate. A layer is full by our own cut-off on what a further molecule gains, and a missing molecule's site is as it was before the inhibitor came. Further bonds, cross-links and reactions of a molecule's leftover ligands are left out, and only a few sorts of loss were searched. A form that has given off a by-product is assumed not to return, though on a hydroxylated oxide it might, by taking a neighbouring OH's proton.", "the_inhibitor's_fate": {"oxidised W": {"r²SCAN+rVV10": ["reacts too slowly to stay", "reacts too slowly to stay", "reacts too slowly to stay"], "rev-vdW-DF2": ["reacts too slowly to stay", "reacts too slowly to stay", "reacts too slowly to stay"], "optB88-vdW": ["reacts too slowly to stay", "reacts too slowly to stay", "reacts too slowly to stay"], "HSE06-D3(BJ)": ["reacts too slowly to stay", "reacts too slowly to stay", "reacts too slowly to stay"], "ωB97M-V": ["reacts too slowly to stay", "reacts too slowly to stay", "reacts too slowly to stay"]}, "SiOCH": {"note": "These leave out its decomposition, which has no calculated rate.", "r²SCAN+rVV10": ["stays", "stays", "stays"], "rev-vdW-DF2": ["stays", "stays", "stays"], "optB88-vdW": ["stays", "stays", "stays"], "HSE06-D3(BJ)": ["stays", "stays", "stays"], "ωB97M-V": ["stays", "stays", "stays"]}}, "log10_of_the_precursor's_uptake_on_oxidised W_over_that_on_SiOCH": {"without the inhibitor": {"r²SCAN+rVV10": ["8.9 to 12.9", 10.7, 9.1], "rev-vdW-DF2": ["8.9 to 11.8", 9.6, 8.2], "optB88-vdW": ["7.3 to 18.1", 9.1, 7.7], "HSE06-D3(BJ)": ["10.0 to 13.4", 10.9, 9.3], "spread": [6.3, 1.8, 1.6]}}, "at_250_C": {"the inhibitor": "By r²SCAN+rVV10, on oxidised W the inhibitor reacts too slowly to stay, and on SiOCH it stays. On oxidised W the inhibitor would react in about 10^3.5 s, so a longer dose or a slightly lower barrier would leave some of it. On oxidised W the inhibitor's own barrier is rough, as its top is no saddle. On SiOCH the layer that we call full hides only 12% of the face, not counting any groups of the face's own. On SiOCH no rate is given for the layer's loss by heat.", "without the inhibitor": "By r²SCAN+rVV10, on oxidised W the precursor is taken up by reacting (O–H* + Ru(EtCp)₂ → O–Ru(EtCp)* + EtCpH), at about 10^-4 s⁻¹. On oxidised W that reaction may have an easier way than the one that is given, so the rate may be too low. On SiOCH the precursor is taken up by reacting (O–H* + Ru(EtCp)₂ → O–Ru(EtCp)* + EtCpH), at under 10^-10 s⁻¹. On SiOCH part of that reaction's way has no calculated top, so the rate may be too high. Its calculated uptake is at least tenfold faster on oxidised W by all 4 methods."}}, "run_times": {"about": "Measured hours of all the calculations that this pair draws on, most of which other records share. A card is a GPU.", "programs": ["dft", "dft", "PET-MAD-S 1.6.0", "simple-dftd3 1.7"], "r²SCAN+rVV10": {"core_hours": 860.94, "card_hours": 0.07}, "rev-vdW-DF2": {"core_hours": 27.53}, "optB88-vdW": {"core_hours": 25.19}, "HSE06-D3(BJ)": {"core_hours": 35.72, "card_hours": 0.28}, "ωB97M-V": {"core_hours": 151.32, "card_hours": 0.53}, "searches, and other runs": {"core_hours": 572.43, "card_hours": 0.38}}}